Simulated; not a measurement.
{"property": "capture of carriers at a defect's level", "host": "monoclinic HfO₂", "formula": "HfO2", "space_group": "P2_1/c", "defect": "Te on a site of O", "symbol": "Te_O", "level": "(+4/+3)", "lies_on": "site 1 of O's 2 kinds (4 Hf at a mean 2.20 Å in the crystal)", "series": ["Capture at the levels of Te_O in monoclinic HfO₂", "Capture at the (+4/+3) level of Te_O in monoclinic HfO₂, alone and with a neighbouring defect", "Capture at the (+4/+3) level of defects on a site of O in monoclinic HfO₂", "Capture at the (+4/+3) level of Te on an anion's site, in several hosts"], "method": "Every value is calculated by DFT, and not measured, in our plane-wave PAW DFT code. Each is under its method's name: the screened hybrid HSE06; DD-r²SCAN, which is r²SCAN with a share of 1/ε∞ = 0.22 of unscreened exact exchange; the middle-range hybrid HISS; or plain r²SCAN, whose gap is too narrow. The cell has 144 sites, on r²SCAN's lattice, with one mean-value k-point and smooth cutoffs centred on 510 eV (HSE06 and HISS) and 540 eV (DD-r²SCAN and r²SCAN). Each charge's start came from a search of many sites, shapes and spins in r²SCAN and HSE06. HSE06 relaxed those starts. To find two states that a downhill path joins, one charge's structure is then given the other charge and relaxed. Each method relaxed both states at those spins, and followed each along the line through the minima, with closed shells kept unpolarised. Lower electronic states were searched for at both minima's structures, and not at the other points. The points take a looser SCF tolerance than the default, which moved a test's energy by under 0.2 meV. Where the carrier leaves its orbital on the defect, the difference of the two curves is extended as a straight line. Levels have Kumagai and Oba's correction (Phys. Rev. B 89, 195205), and count from that method's own band edges. The ions beyond the cell are added, as a second vibration that a point charge displaces, to the relaxation energies, Huang–Rhys factors, light, barriers and cross-sections. Cross-sections follow Alkauskas, Yan and Van de Walle (Phys. Rev. B 90, 075202), on each method's anharmonic curves. All take HSE06's electron–phonon coupling with the bands within 26 meV of the edge, uncorrected for the cell's charge, and a point charge's Sommerfeld factor at HSE06's harmonic mean mass. That analysis is by our own code. There is no spin–orbit coupling, dispersion term, vibrational entropy or narrowing of the gap by vibrations.", "lab_check": {"result": "This kind missed most of the marks that were set before it was compared with measurements. Only its levels passed. The figures are HSE06's, mostly for Si, Ge and GaN, and no gate oxide or silicon nitride was checked.", "levels": "Passed in HSE06 and DD-r²SCAN, and missed in the other two. 55 of 57 were found, and missed by 0.13 eV on average (10% of the gap), and by up to 0.67. DD-r²SCAN's missed by 0.13, HISS's by 0.18 and r²SCAN's by 0.28. Differences within a host missed by 0.14 eV, which is 90% of their mean size, though those over 0.2 eV had the right sign in 93% of pairs. The only three in oxides (Ga₂O₃ and ZnO) were all about 0.4 eV too shallow (34 to 71% of their depth). HSE06's gaps of GaN and AlN are 8% too narrow, and the other hybrids' 5 to 16% too wide. Oxides' gaps may be further off.", "relaxation_energies": "Missed. 20 were too large by 0.17 eV on average (53% of the measured mean), as an offset and not a factor, and the other hybrids' were larger still. In GaN about 0.07 eV of that comes from how the measured ones are defined. Changes within a host were good to 28%, and those over 0.1 eV had the right sign in 96% of pairs. Ten phonon energies were 37% too low, largely as they leave out the ions beyond the cell.", "light": "Missed. All 16 energies were too low, by 0.45 eV on average (17%; DD-r²SCAN's missed by 12% and HISS's by 11%) and by up to 1.3 in ZnO, though changes over 0.2 eV within a host all had the right sign. Ten widths in GaN were within 11% on average, but their order was unreliable.", "cross_sections": "Missed badly. 30 of 44 got a value. The 16 that release under three times their relaxation energy were off by a median factor of 10, and by up to 10⁵. The other 14 were off by a median factor of about 6,000, and by up to 10¹⁰ or more, nearly all too low, as were all 7 at attractive centres.", "barriers": "Missed. The cross-sections' own had a value for only 11, which missed by 0.02 eV on average, or as much as their size. Of the 16 classical barriers on the curves, 8 were under 0.1 eV, and the rest were 0.12 to 2.3 eV. So a high barrier or a small cross-section here doesn't show that the real capture is slow."}, "known_error": "A random sample, of 69 levels of 25 defects, was repeated in HSE06 in a cell about twice as large, at one k-point. In gaps over 2 eV the levels moved by 0.3% of the gap on average, the relaxation energies by 1.5% of their mean and the barriers by 5% of theirs. In narrower gaps those were 1.3%, 7% and 27%, the last mostly in a few cases. Cross-sections typically moved under twofold, but at worst by over 10⁵ (in Ge). By the later, fuller set of those repeats, about one in nine distances between the minima, and one in seven Huang–Rhys factors, moved by 10% or more. Searching 26 crossings in all coordinates changed their barriers by about 20% of their mean, and lowered 5 by over 0.1 eV. In a small cell, VASP's HSE06 repeated 172 sums of the two relaxation energies to 0.3% of their mean in the wider gaps, and to 0.5% in the narrower. In one more it ended in another electronic state, and was 55% higher. A barrier that rests on an extended curve is rough. Searching 47 defects again, with three times the random moves, found a state that was over 0.1 eV lower at 5 of their 154 stable charges (3%), all in oxides.", "definitions": "Q is the mass-weighted distance along the straight line from the higher charge's minimum (x = 0) to the lower's (x = 1). A charge's relaxation energy is its energy at the other's structure above its own minimum. Its phonon energy is from the cell's curvature along Q about that minimum, and its Huang–Rhys factor counts the phonons in its relaxation. A barrier on the curves is the least classical energy at which the two states meet, with the carrier at its band's edge. Tunnelling or a crossing off the line can make a real activation energy far lower, and a repulsive centre's field adds to it. Marcus's is (released − λ)²/4λ, for the mean relaxation energy λ, where the two are within twofold. A capture is inverted if it releases more than the final charge's relaxation energy. Light's energies are vertical ones, between the level and that band's edge. They're given where they lie in the gap and both charges keep the carrier on the defect, and don't show that it glows. A width is at half height, for a Gaussian. It takes one vibration along the line for all those in the cell, and so is narrower than they would give wherever soft and stiff ones both take part. A cross-section is for direct capture by many phonons alone, into one final structure, and is the coefficient over √(3kT/m), with the density-of-states mass. It leaves out capture through excited or hydrogen-like states, other vibrations, Auger capture and light, so a real one can be far larger. The carrier is taken to be in its band, though many oxides trap holes by themselves. A host's atom between the sites, with an empty site beside it, has sometimes just swung aside by about 1 Å, with its bonds whole. A small v is a vacancy.", "notes_with_values_in_HSE06_unless_they_name_another_method": ["In this host HSE06 traps a hole with no defect, about 0.11 eV from its band's edge. So a defect binds one only by as much as its level is deeper than that.", "Some of these results are doubtful; see the notes after them."], "band_gap_eV": {"HSE06": 5.72, "DD-r²SCAN": 6.58, "HISS": 6.58, "r²SCAN": 4.59}, "level_above_valence_band_eV": {"HSE06": 2.92, "DD-r²SCAN": 3.31, "HISS": 3.52, "r²SCAN": 2.08}, "distance_between_the_minima_u½Å": {"HSE06": 3.83, "DD-r²SCAN": 3.87, "HISS": 3.88, "r²SCAN": 3.85}, "longest_move_of_an_atom_Å": {"HSE06": 0.26, "DD-r²SCAN": 0.26, "HISS": 0.26, "r²SCAN": 0.26}, "part_of_each_relaxation_energy_from_ions_beyond_the_cell_eV": 0.28, "states": [{"charge": 4, "net_spin_μB": 0, "structure_in_HSE06": "One Hf lies between the sites, with 6 O at 1.99 to 2.27 Å and 1 Te at 2.67 Å. One Te lies between the sites, with 3 O at 1.90 to 2.45 Å and 4 Hf at 2.67 to 3.26 Å. A 4-fold site of O is empty, 3.46 Å from the Hf and 1.39 Å from the Te. A 7-fold site of Hf is empty, 1.62 Å from the Hf and 1.13 Å from the Te. The two empty sites are 2.24 Å apart. Those two atoms are 2.67 Å apart.", "relaxation_energy_eV": {"HSE06": 1.58, "DD-r²SCAN": 1.65, "HISS": 1.72, "r²SCAN": 1.47}, "phonon_energy_meV": {"HSE06": 31, "DD-r²SCAN": 32, "HISS": 32, "r²SCAN": 30}, "Huang_Rhys_factor": {"HSE06": 45.0, "DD-r²SCAN": 46.0, "HISS": 48.0, "r²SCAN": 43.0}}, {"charge": 3, "net_spin_μB": 1, "structure_in_HSE06": "One Hf lies between the sites, with 6 O at 1.99 to 2.27 Å and 1 Te at 2.72 Å. One Te lies between the sites, with 2 O at 1.93 to 2.27 Å and 5 Hf at 2.72 to 3.27 Å. A 4-fold site of O is empty, 3.39 Å from the Hf and 1.15 Å from the Te. A 7-fold site of Hf is empty, 1.55 Å from the Hf and 1.32 Å from the Te. The two empty sites are 2.24 Å apart. Those two atoms are 2.72 Å apart.", "relaxation_energy_eV": {"HSE06": 1.44, "DD-r²SCAN": 1.5, "HISS": 1.55, "r²SCAN": 1.37}, "phonon_energy_meV": {"HSE06": 25, "DD-r²SCAN": 25, "HISS": 26, "r²SCAN": 24}, "Huang_Rhys_factor": {"HSE06": 49.0, "DD-r²SCAN": 51.0, "HISS": 52.0, "r²SCAN": 48.0}}], "electron_capture": {"reaction": "Te_O(+4) + e⁻ → Te_O(+3)", "centre": "attractive", "energy_released_eV": {"HSE06": 2.8, "DD-r²SCAN": 3.27, "HISS": 3.06, "r²SCAN": 2.5}, "barrier_rests_on_an_extended_curve_in": "HSE06, DD-r²SCAN, HISS and r²SCAN", "Marcus's_barrier_eV": {"HSE06": 0.28, "DD-r²SCAN": 0.46, "HISS": 0.31, "r²SCAN": 0.21}, "emitted_light_eV": {"HSE06": 1.37, "DD-r²SCAN": 1.77, "HISS": 1.51, "r²SCAN": 1.13}, "its_width_at_0_K_eV": {"HSE06": 0.52, "DD-r²SCAN": 0.53, "HISS": 0.54, "r²SCAN": 0.51}, "absorbed_light_that_frees_the_carrier_eV": {"HSE06": 4.38, "DD-r²SCAN": 4.92, "HISS": 4.78, "r²SCAN": 3.98}, "doubts_on_the_cross_section": "An attractive centre often captures much faster through its hydrogen-like states.", "direct_multiphonon_cross_section_at_300_K_cm²": {"HSE06": 3.2e-18, "DD-r²SCAN": 5.4e-21, "HISS": 6e-19, "r²SCAN": 1.2e-16}, "its_range_among_the_hybrids_in_decades": 2.8, "in_HSE06": {"coupling_eV_per_u½Å": 0.013, "coupling_taken_at": "Te_O(+3)", "Sommerfeld_factor_at_300_K": 42.0, "coefficient_at_300_K_cm³_per_s": 3e-11, "cross_section_cm²": {"150 K": 1.2e-18, "450 K": 1.2e-17}, "its_activation_energy_near_300_K_eV": 0.07}}, "hole_capture": {"reaction": "Te_O(+3) + h⁺ → Te_O(+4)", "centre": "repulsive", "energy_released_eV": {"HSE06": 2.92, "DD-r²SCAN": 3.31, "HISS": 3.52, "r²SCAN": 2.08}, "barrier_on_the_curves_eV": {"r²SCAN": 0.08}, "Marcus's_barrier_eV": {"HSE06": 0.33, "DD-r²SCAN": 0.48, "HISS": 0.54, "r²SCAN": 0.08}, "emitted_light_eV": {"HSE06": 1.34, "DD-r²SCAN": 1.66, "HISS": 1.79, "r²SCAN": 0.61}, "its_width_at_0_K_eV": {"HSE06": 0.54, "DD-r²SCAN": 0.55, "HISS": 0.57}, "absorbed_light_that_frees_the_carrier_eV": {"HSE06": 4.35, "DD-r²SCAN": 4.81, "HISS": 5.07, "r²SCAN": 3.45}, "doubts_on_the_cross_section": "A point charge overstates the repulsion of so heavy or weakly screened a carrier.", "direct_multiphonon_cross_section_at_300_K_cm²": {"HSE06": "under 1e-24", "DD-r²SCAN": "under 1e-24", "HISS": "under 1e-24", "r²SCAN": 9.1e-24}, "in_HSE06": {"coupling_eV_per_u½Å": 0.0046, "coupling_taken_at": "Te_O(+4)", "Sommerfeld_factor_at_300_K": 6.2e-08}}, "agreement_between_methods": {"the_level_lies": {"in the gap's upper half": "HSE06, DD-r²SCAN and HISS", "in the gap's lower half": "r²SCAN"}, "the_lower_barrier_on_the_curves_is": {"the hole's": "HSE06, DD-r²SCAN, HISS and r²SCAN"}, "the_electron's_capture_is": {"inverted": "HSE06, DD-r²SCAN, HISS and r²SCAN"}, "the_hole's_capture_is": {"inverted": "HSE06, DD-r²SCAN, HISS and r²SCAN"}, "range_of_λ_among_the_hybrids_as_percent_of_its_mean": 8}, "atoms_in_HSE06": {"orbital_that_takes_the_carrier": "By Löwdin's projections at x = 0.5 and one k-point, which can make like atoms differ, it has 40% on Te1 (mostly p), 17% on O2 (mostly p), 10% on Hf4 (mostly d) and 9% on Hf2 (mostly d), and 2% on the half of the atoms that is furthest from the defect.", "bonds_and_near_distances_that_change_most_Å_from_+4_to_+3": ["O2–Te1 1.950 → 2.274", "Hf2–Te1 3.263 → 2.998", "Hf6–Te1 3.706 → 3.875", "Hf6–O2 2.240 → 2.108", "Hf5–O2 2.284 → 2.171", "Hf3–Te1 3.377 → 3.268"], "columns": "atom | place at x = 0, in Å from the defect's middle | move to x = 1, in Å | moments at x = 0 and 1, in μB | Bader charges likewise", "nearest_atoms": ["Hf1 | 1.02 -0.28 -1.56 | -0.02 -0.01 0.07 | 0.00 0.00 | 2.58 2.60", "Te1 | -0.27 -0.19 0.78 | -0.03 0.23 0.10 | 0.00 0.42 | 1.28 0.70", "O1 | 0.90 -1.18 1.90 | -0.05 0.11 0.05 | 0.00 0.00 | -1.28 -1.28", "O2 | -1.50 -1.69 0.97 | -0.08 -0.14 0.03 | 0.00 0.20 | -1.31 -1.31", "O3 | 1.38 -2.13 -0.93 | -0.01 -0.02 0.02 | 0.00 0.00 | -1.33 -1.33", "O4 | 1.97 0.52 0.07 | 0.15 -0.08 -0.05 | 0.00 0.04 | -1.35 -1.35", "O5 | -0.52 1.07 -1.72 | -0.02 -0.01 -0.03 | 0.00 0.00 | -1.40 -1.40", "O6 | 2.19 1.23 -2.44 | -0.02 -0.01 0.01 | 0.00 0.00 | -1.39 -1.39", "O7 | 1.71 -1.13 -3.37 | -0.02 0.01 0.03 | 0.00 0.00 | -1.39 -1.39", "O8 | -2.94 0.54 0.24 | -0.09 0.02 -0.03 | 0.00 0.02 | -1.37 -1.37", "O9 | -1.32 3.22 0.79 | -0.04 0.06 -0.01 | 0.00 0.01 | -1.43 -1.43", "O10 | -0.83 -1.53 -1.97 | 0.00 0.00 0.01 | 0.00 0.00 | -1.39 -1.40", "Hf2 | -0.24 2.54 2.55 | 0.01 0.00 -0.03 | 0.00 0.07 | 2.73 2.69", "Hf3 | -2.16 2.13 -0.78 | -0.02 0.00 0.00 | 0.00 0.01 | 2.77 2.76", "Hf4 | -2.74 -0.15 2.22 | 0.02 -0.05 -0.02 | 0.00 0.08 | 2.69 2.66", "Hf5 | -0.31 -2.84 2.55 | -0.02 0.04 -0.06 | 0.00 0.01 | 2.79 2.79", "Hf6 | -2.03 -3.12 -0.67 | 0.02 0.03 0.04 | 0.00 0.02 | 2.80 2.79"]}, "curves_in_HSE06": {"columns": "x | Q in u½Å | the cell's energy in eV above its own minimum, of Te_O(+4) | of Te_O(+3). Brackets mark a point that the curve leaves out, as one charge's electrons are changing their state there or before it, and a dash one that wasn't obtained.", "points": ["-1.06 | -4.06 | 2.634 | –", "-0.81 | -3.11 | 1.431 | –", "-0.56 | -2.15 | 0.629 | (2.679)", "-0.30 | -1.16 | 0.171 | 1.966", "0.00 | 0.00 | 0.000 | 1.153", "0.25 | 0.96 | 0.098 | 0.643", "0.50 | 1.92 | 0.366 | 0.283", "0.75 | 2.87 | 0.773 | 0.070", "1.00 | 3.83 | 1.293 | 0.000", "1.35 | 5.19 | 2.185 | 0.135", "1.75 | 6.69 | 3.352 | 0.594", "2.15 | 8.25 | 4.710 | 1.397", "2.58 | 9.88 | (6.235) | 2.604"]}, "host_crystal": {"primitive_cell_Å": ["5.1136 0.0000 -0.0068", "0.0000 5.1816 0.0000", "-0.8647 0.0000 5.2237"], "supercell_matrix": [[-1, 2, -1], [1, 2, 1], [2, -1, -1]], "nearest_image_Å": 12.4, "means_over_directions_in_r²SCAN": {"optical_permittivity": 4.55, "static_permittivity": 17.6, "mean_longitudinal_optical_phonon_meV": 83}, "masses_of_one_band_and_valley_in_HSE06": {"electron": {"density_of_states": 1.6, "harmonic_mean": 1.3}, "hole": {"density_of_states": 3.1, "harmonic_mean": 2.7}}}, "notes_on_the_results": {"notes_with_values_in_HSE06_unless_they_name_another_method": ["In Te_O(+4), Te has left its site.", "In Te_O(+3), Te has left its site.", "Te_O(+3) is never the lowest charge (a negative U), by at least 0.42 eV: +4 and +2 are equal at 2.50 eV from the valence band's edge, though their lowest states and its own aren't all on one kind of site.", "In HSE06, DD-r²SCAN, HISS and r²SCAN the charge correction of Te_O(+4) is large or fits poorly, so the level is less sure."]}, "run_times": ["HSE06 relaxation and search for lower electronic states in our DFT code, 3 runs (144 atoms): 32 to 36 s each on one H200.", "HSE06 in our DFT code: both charges' relaxations, the points of both curves, and the searches for lower electronic states (144 atoms): 249 s on one H200.", "HSE06 relaxation of the perfect supercell, and band edges in the primitive cell, in our DFT code (144 atoms): 19 s on one H200.", "HSE06 electron–phonon couplings with the band edges in our DFT code (144 atoms): 168 s on one H200.", "DD-r²SCAN in our DFT code: both charges' relaxations, the points of both curves, and the searches for lower electronic states (144 atoms): 284 s on one H200.", "DD-r²SCAN relaxation of the perfect supercell, and band edges in the primitive cell, in our DFT code (144 atoms): 17 s on one H200.", "HISS in our DFT code: both charges' relaxations, the points of both curves, and the searches for lower electronic states (144 atoms): 278 s on one H200.", "HISS relaxation of the perfect supercell, and band edges in the primitive cell, in our DFT code (144 atoms): 49 s on one H200.", "r²SCAN in our DFT code: both charges' relaxations, the points of both curves, and the searches for lower electronic states (144 atoms): 1,238 s on 32 vCPUs (AMD EPYC).", "r²SCAN relaxation of the perfect supercell, and band edges in the primitive cell, in our DFT code (144 atoms): 20 s on 32 vCPUs (AMD EPYC)."]}